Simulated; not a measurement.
{"material": "Pt₇Cu on AlGaN₂(0001)", "family": "contacts to nitride semiconductors", "design": {"semiconductor": "AlGaN2", "face": "(0001)", "contact": "Pt7Cu"}, "name": "Pt₇Cu on AlGaN₂(0001)", "semiconductor": "AlGaN2", "semiconductor_face": "(0001)", "contact": "Pt7Cu", "contact_structure": "relaxed from COD 9017665", "contact_space_group": "Fm-3m", "spin": "none, so any magnetic order is left out", "terminating_element": null, "segregated_element": null, "method": "Periodic cells of alternating semiconductor and contact, each with two interfaces and its own orientation of the contact, which takes the strain. The learned potential PET-MAD chose each cell's endings and arrangement. Our DFT code then relaxed all but the semiconductor's middle in r²SCAN (PAW, 480 eV). A barrier joins r²SCAN's Fermi level to the bulk's HSE06 band edges through the electrostatic potential in that middle, with spin–orbit coupling in the valence edge. It is the named face's, and the interface energy is the mean of that face's and the opposite one's. The interface energy is against the bulk semiconductor and the strained contact, whose strain energy is the learned potential's, at the chemical potentials given, which are in the middle of any range that is left free, and against the pure element for any added atoms. That with no reservoir has each cell at the potentials that favour it least, of those that the two crystals allow with the difference between the two mixed elements held as given. A relaxation has settled once its forces are under 0.12 eV/Å and the next step promises under 0.03 eV, or once they are under 0.35 eV/Å and two steps have gained under 0.03 eV.", "check_against_measurements": {"summary": "This method failed its comparison with measurements on such contacts. Against published electron barriers of 13 contacts on GaN and AlN, it was 1.16 eV off (root mean square), though studies of n-type and p-type layers differ by more than that among themselves. Within one study, the difference between two contacts was 1.00 eV off, which is worse than the 0.42 eV of predicting none. AlGaN₂, BN, most compounds and interface energies are unchecked. That comparison came before the search was made to favour stoichiometric faces, and a rerun of most of its cases was still worse than predicting none. The calculated gaps of GaN and AlN are 3.15 and 5.61 eV, against a measured 3.43 (Liu et al., MRS Proceedings) and 6.02 (Physical Review B 82, 075208, 2010). So these values are this method's, and aren't known to be a real contact's.", "properties": {}}, "notes": ["across this face the ordered alloy is a stack of pure planes, and each face is tried with only three of its four endings, so which parent compound's layer the contact meets, and a surplus of up to a plane, needn't be a preference", "on this polar face the barrier is rough, as the potential's slope in the semiconductor's middle is followed in a straight line to the face", "every interface is clean and at 0 K; the search lets the outer 3 to 4 Å of each crystal mix, which for a reactive metal can take up most or all of the contact, as that may be only 11 Å thick", "the search is short and can miss the lowest arrangement, and the barriers have no image lowering or band bending", "the k-mesh is shifted to leave out the zone's centre, so states at a band's very edge aren't sampled; a negative barrier means that the Fermi level lies in the band, and its size is rough", "VASP supplied the band edges' small steps from the k-mesh to the true extrema, and the spin–orbit shift", "the two mixed elements' chemical potentials differ as the energies of formation of AlN and GaN do, or as nearly as the contact allows", "in choosing the cells, any more or less N than a stoichiometric face has was priced at whichever end of the semiconductor's range of chemical potentials favours it least", "AlGaN₂ is an ordered crystal, which stands for the alloy with equal parts", "the search could add or remove outer atoms, so the element that meets the contact needn't be the one that usually ends this face"], "caution": "Some of these results are doubtful; see the notes after them.", "electron_barrier_eV": 2.54, "hole_barrier_eV": 1.64, "hse06_band_gap_eV": 4.18, "interface_energy_J_per_m2": -0.12, "interface_energy_with_no_reservoir_J_per_m2": 0.73, "values_are": "means over the cells", "cells_without_a_result": 0, "barrier_standard_error_eV": 0.27, "barrier_standard_error_is": "from the 0.27 eV by which such a contact's cells usually scatter", "chemical_potentials_against_the_elements_eV": {"Al": -2.6, "Ga": -0.65, "N": -0.65, "Pt": -0.05, "Cu": -0.36}, "cells": [{"contact_face": "(111)", "contact_strains_percent": [-1.3, -1.3], "area_angstrom2": 25.7, "formula": "Al12Cu3Ga16N24Pt24", "electron_barrier_eV": 2.54, "hole_barrier_eV": 1.64, "interface_energy_J_per_m2": -0.12, "rough_electron_barrier_at_the_opposite_face_eV": 1.93, "k_mesh": [6, 6, 1], "largest_force_eV_per_angstrom": 0.103, "relaxation_settled": true, "thickest_mixed_layer_angstrom": 2.3, "contact_atoms": 27, "contact_atoms_over_3.6_angstrom_from_the_semiconductors": 14, "structure_from_the_learned_potential": {"lattice_angstrom": [[0.0, 5.448, 0.0], [-4.718, -2.724, 0.0], [-2.116, -3.161, 38.811]], "species": ["Pt", "Cu", "Pt", "Pt", "Ga", "Pt", "Pt", "Pt", "Pt", "Ga", "Ga", "N", "N", "N", "Al", "Al", "Al", "N", "N", "N", "Ga", "Ga", "Ga", "N", "N", "N", "Al", "Al", "Al", "N", "N", "N", "Ga", "Ga", "Ga", "N", "N", "N", "Al", "Al", "Al", "N", "N", "N", "Ga", "Ga", "Ga", "N", "N", "N", "Al", "Al", "Al", "N", "N", "N", "Ga", "Ga", "Ga", "Pt", "Pt", "Pt", "Ga", "Cu", "Pt", "Pt", "Pt", "Pt", "Pt", "Pt", "Pt", "Cu", "Pt", "Pt", "Pt", "Pt", "Pt", "Pt", "Pt"], "cartesian_positions_angstrom": [[-3.345, 1.738, -14.23], [-1.007, 0.424, -14.247], [-3.389, -0.98, -14.223], [-0.998, 3.125, -14.204], [-1.882, -0.962, -12.22], [-4.322, -2.394, -11.95], [-1.844, 1.916, -11.767], [-4.078, 0.326, -11.768], [-1.104, 4.713, -9.884], [-0.231, 1.702, -9.831], [-3.319, 1.733, -9.814], [-0.001, 1.823, -7.911], [-3.135, 1.813, -7.896], [-1.583, -0.915, -7.819], [-0.011, -0.004, -7.313], [-3.137, -0.011, -7.32], [-1.572, 2.737, -7.312], [-3.154, 0.001, -5.433], [0.007, 0.005, -5.428], [-1.574, 2.718, -5.428], [-4.719, -0.907, -4.749], [-1.573, 4.542, -4.761], [-3.146, 1.815, -4.751], [-4.718, -0.908, -2.798], [-1.573, 4.54, -2.798], [-3.145, 1.816, -2.798], [-3.145, 0.0, -2.226], [0.0, 0.0, -2.226], [-1.573, 2.724, -2.226], [-3.145, 0.0, -0.334], [0.0, 0.0, -0.334], [-1.573, 2.724, -0.334], [-4.718, -0.908, 0.334], [-1.573, 4.54, 0.334], [-3.145, 1.816, 0.334], [-4.718, -0.908, 2.3], [-1.573, 4.54, 2.3], [-3.145, 1.816, 2.3], [-3.145, 0.0, 2.872], [0.0, 0.0, 2.872], [-1.573, 2.724, 2.872], [-3.146, 0.001, 4.769], [-0.0, 0.001, 4.769], [-1.574, 2.725, 4.761], [-4.724, -0.904, 5.43], [-1.573, 4.536, 5.431], [-3.142, 1.82, 5.432], [-0.008, 1.822, 7.393], [-1.572, 4.531, 7.394], [-3.137, 1.822, 7.396], [-3.146, -0.001, 7.947], [-0.0, 0.003, 7.95], [-1.572, 2.726, 8.001], [-3.147, -0.004, 9.828], [-0.0, 0.007, 9.833], [-1.574, 2.727, 9.939], [-3.181, 1.794, 10.536], [-1.571, -0.865, 10.557], [-4.686, -0.922, 10.566], [-3.763, 1.46, 12.946], [-1.575, -0.227, 12.98], [-4.152, -1.248, 12.993], [-1.59, 2.71, 13.225], [-4.651, -0.061, 15.365], [-2.296, 1.278, 15.356], [-2.337, 4.002, 15.366], [-4.676, 2.624, 15.373], [-3.117, -0.077, 17.709], [-0.758, 4.006, 17.681], [-0.763, 1.281, 17.674], [-3.121, 2.647, 17.668], [-1.563, -0.077, 19.977], [-1.566, 2.645, 19.954], [-3.931, -1.441, 19.968], [-3.926, 1.288, 19.988], [-4.702, 2.66, 22.273], [-2.341, 1.295, 22.268], [-2.343, 4.024, 22.236], [-4.704, -0.064, 22.275]]}, "structure_relaxed_in_r2scan": {"lattice_angstrom": [[0.0, 5.448, 0.0], [-4.718, -2.724, 0.0], [-2.151, -3.209, 38.772]], "species": ["Pt", "Cu", "Pt", "Pt", "Ga", "Pt", "Pt", "Pt", "Pt", "Ga", "Ga", "N", "N", "N", "Al", "Al", "Al", "N", "N", "N", "Ga", "Ga", "Ga", "N", "N", "N", "Al", "Al", "Al", "N", "N", "N", "Ga", "Ga", "Ga", "N", "N", "N", "Al", "Al", "Al", "N", "N", "N", "Ga", "Ga", "Ga", "N", "N", "N", "Al", "Al", "Al", "N", "N", "N", "Ga", "Ga", "Ga", "Pt", "Pt", "Pt", "Ga", "Cu", "Pt", "Pt", "Pt", "Pt", "Pt", "Pt", "Pt", "Cu", "Pt", "Pt", "Pt", "Pt", "Pt", "Pt", "Pt"], "cartesian_positions_angstrom": [[-3.346, 1.739, -14.211], [-1.005, 0.421, -14.278], [-3.382, -0.978, -14.217], [-0.99, 3.122, -14.193], [-1.89, -0.962, -12.212], [-4.333, -2.391, -11.947], [-1.856, 1.926, -11.773], [-4.077, 0.313, -11.745], [-1.123, 4.7, -9.872], [-0.261, 1.694, -9.832], [-3.329, 1.731, -9.816], [-0.002, 1.822, -7.908], [-3.132, 1.812, -7.895], [-1.577, -0.913, -7.8], [-0.009, -0.004, -7.316], [-3.136, -0.01, -7.325], [-1.57, 2.736, -7.315], [-3.152, 0.002, -5.427], [0.01, 0.005, -5.421], [-1.572, 2.716, -5.42], [-4.717, -0.908, -4.754], [-1.572, 4.54, -4.768], [-3.144, 1.814, -4.756], [-4.718, -0.908, -2.798], [-1.573, 4.54, -2.798], [-3.145, 1.816, -2.798], [-3.145, 0.0, -2.226], [0.0, 0.0, -2.226], [-1.573, 2.724, -2.226], [-3.145, 0.0, -0.334], [0.0, 0.0, -0.334], [-1.573, 2.724, -0.334], [-4.718, -0.908, 0.334], [-1.573, 4.54, 0.334], [-3.145, 1.816, 0.334], [-4.718, -0.908, 2.3], [-1.573, 4.54, 2.3], [-3.145, 1.816, 2.3], [-3.145, 0.0, 2.872], [0.0, 0.0, 2.872], [-1.573, 2.724, 2.872], [-3.144, 0.002, 4.766], [0.002, 0.002, 4.766], [-1.572, 2.726, 4.757], [-4.722, -0.903, 5.431], [-1.571, 4.537, 5.432], [-3.139, 1.821, 5.433], [-0.006, 1.826, 7.388], [-1.569, 4.534, 7.389], [-3.134, 1.826, 7.392], [-3.142, 0.003, 7.951], [0.003, 0.007, 7.952], [-1.568, 2.73, 8.011], [-3.141, 0.001, 9.824], [0.005, 0.013, 9.827], [-1.567, 2.733, 9.942], [-3.176, 1.8, 10.544], [-1.565, -0.857, 10.571], [-4.679, -0.918, 10.575], [-3.745, 1.465, 12.954], [-1.564, -0.227, 12.998], [-4.14, -1.241, 13.011], [-1.574, 2.71, 13.234], [-4.662, -0.049, 15.411], [-2.298, 1.288, 15.349], [-2.341, 4.011, 15.362], [-4.677, 2.644, 15.338], [-3.127, -0.078, 17.679], [-0.769, 4.009, 17.667], [-0.778, 1.284, 17.671], [-3.132, 2.648, 17.654], [-1.567, -0.082, 19.955], [-1.568, 2.64, 19.957], [-3.938, -1.451, 19.952], [-3.924, 1.276, 19.962], [-4.712, 2.631, 22.251], [-2.354, 1.27, 22.261], [-2.353, 4.005, 22.208], [-4.712, -0.091, 22.269]]}}], "notes_on_the_results": {"notes": ["in its cell the two crystals have mixed, so the interface isn't abrupt: the barrier there is that of the mixed layer found, and not of the contact's own crystal and face, and the interface energy includes the heat of that reaction, as far as this thin cell and short search let it go", "the search could add or remove atoms at the chemical potentials given, as if from a reservoir, and the interface energy includes what that gained; had the two crystals been their only source, with pure elements left over or the alloy's proportions shifted, the same cells would give 0.73 J/m², or less if those elements reacted in turn"]}, "run_times": ["structure search with the learned potential PET-MAD (79 atoms): 480 s on 16 vCPUs (AMD EPYC).", "r²SCAN relaxation in our DFT code (79 atoms): 145 s on 16 vCPUs (AMD EPYC).", "r²SCAN single point in our DFT code (79 atoms): 382 s on 16 vCPUs (AMD EPYC)."]}